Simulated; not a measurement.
{"what": "Modifying a surface, as before an etch: added Br, on bare Si(111), with adatoms and rest atoms (2×2)", "coverage": "8 Br atoms in the cell, which is 5.2 per nm², or 2/3 for each (1×1) cell of the unreconstructed face", "series": "The coverage changes, through 2, 4, 6, 8, 12, 16, 18 and 24 in the cell.", "method": "Plane-wave PAW DFT in our DFT code, with a smooth cutoff centred on 570 eV, a Γ-centred 3×3 mesh, a dipole correction, and Gaussian smearing of 0.02 eV, extrapolated to zero. Slabs and gases were relaxed in r²SCAN+rVV10. RPBE, rev-vdW-DF2 and HSE06 are single points on the r²SCAN+rVV10 structures and lattice, and of those only rev-vdW-DF2 has dispersion. The cell keeps the untreated lattice, so a modified layer can be strained. Energies have no zero-point, thermal or spin–orbit terms, and none is a barrier. Each slab's energy had a search for lower electronic states, spin-polarised ones included (a lighter one in HSE06). Each gas is the lowest of a few shapes, in each functional's own lowest spin, which needn't be the measured ground state.", "starting_surface": "H₁₂Si₇₅, over 153.5 Å². The slab was cut from the bulk crystal, with 3 bilayers, adatoms on T4 sites and an H-capped back. The lowest bilayer and its H are held. The (2×2) pattern is a model of the real face's larger 7×7 reconstruction.", "search": "Basin hopping with short anneals, on the learned potentials PET-MAD-XS and PET-MAD-S (1.6), which have no spin, tried 5,675 structures, with the added atoms on the surface, in its bonds and beneath it. From the lowest, 400 more were tried on another learned potential. The lowest structures at a neighbouring coverage (after a further search) and with other added elements were also tried here, first on a learned potential. The surface's own atoms could move, but none was added or lost. A structure didn't count if a molecule had come off, if two like added atoms had bonded, if one lay among the held atoms, or if it stood over 6 Å above the starting top. DFT calculated 21 of them and relaxed 11, with PET-MAD-S choosing the optimiser's steps. The lowest in this cell needn't be the real surface's form, nor one that it can reach.", "known_errors": "This kind's check against measurements passed for structures, and missed for energies and levels. In r²SCAN+rVV10, 25 bond lengths of adatoms on metals, Si and Ge were off by a mean 1.3% (0.03 Å), and the commonest site was right in all 30 layers, though for I on Ni(100) the lowest structure was a rebuilt one, and not the measured overlayer. It overbound H, O, Cl and I on metals by a mean 12% of the bond to the free atom (0.41 eV in 14 cases, against a mark of 8%), and by 28% in the four with a halogen. On those 14, rev-vdW-DF2 erred by 12% and RPBE by 5%. They take the lowest calculated coverage, which can be below the measured one. In r²SCAN+rVV10, eight changes of a work function, ionisation energy or electron affinity were off by a mean 38% (0.51 eV, against a mark of 25%), and 11 of 12 measured signs were right. The largest error was 87% (2.6 eV), for O on diamond, where the search found a rebuilt layer that the real surface needn't have. No binding energy was checked on a semiconductor. Against nine measured enthalpies of reactions among main-group gases, the bare electronic energies were off by a mean 2% (0.16 eV) in r²SCAN+rVV10, 8% in RPBE, 5% in rev-vdW-DF2 and 2% in HSE06. Against four of tungsten's fluorides, which also lack spin–orbit coupling, r²SCAN+rVV10 overbound by a mean 7% (0.9 eV). Removal energies haven't been checked against measurements, and aren't etch rates. They can jump by several eV between coverages, with how well the hole heals. Of about 1,600 whose remaining atoms another calculation also reached, a fifth were over 10% lower with the rest in its lowest known form. RPBE's removal energies can be far below the others'. In one test each on Si, TiN and HfO₂, relaxing the slabs in RPBE at its own volume raised them by 1, 5 and 19% (up to 0.65 eV), which closed under a fifth of that difference. A second search, twice as hard and from another seed, ended over 0.05 eV a cell above or below the first in 3 of 78 plain overlayers, and in 33 of 76 rebuilt layers. Those 33 differed by a median 3% of the mean reaction energy (0.04 eV), and four by over 10%. On the same structures and one k-point, VASP differed from our DFT code by a mean 0.7% in both 173 reaction energies (0.01 eV) and 100 removal energies (0.03 eV). Lower structures can still have been missed. A rebuilt layer's shift of levels depends on the structure that its search ended in, which all the methods share. In 76 such layers a second search moved it by a mean 22% (0.24 eV) in r²SCAN+rVV10, and by up to 2 eV, with a change of sign. It moved 78 plain overlayers' shifts by a mean 4%, and seven of those by 0.05 to 0.5 eV.", "lowest_structure_in_r²SCAN+rVV10": "Back bonds broken in the cell: 7. Added atoms that lie beneath a neighbour: 0. Atoms other than H, N, O, S and halogens that lie over 1.2 Å from the starting places that they best match: 2 Si (up to 4.1 Å). New bonds among the surface's own atoms: 3 Si–Si.", "reaction_energies_eV (negative is downhill)": [{"reaction": "1/2 Br₂(g) → Br(surface)", "mean_from_the_starting_surface": {"r²SCAN+rVV10": -2.38, "RPBE": -1.88, "rev-vdW-DF2": -2.19, "HSE06": -2.22}, "methods_on_its_sign": "they agree", "mean_from_6_to_8_in_the_cell": {"r²SCAN+rVV10": -2.07, "RPBE": -1.35, "rev-vdW-DF2": -1.99, "HSE06": -1.74}}, {"reaction": "Br(g) → Br(surface)", "mean_from_the_starting_surface": {"r²SCAN+rVV10": -3.55, "RPBE": -2.99, "rev-vdW-DF2": -3.43, "HSE06": -3.35}, "methods_on_its_sign": "they agree"}, {"reaction": "HBr(g) → Br(surface) + 1/2 H₂(g)", "mean_from_the_starting_surface": {"r²SCAN+rVV10": -1.85, "RPBE": -1.4, "rev-vdW-DF2": -1.75, "HSE06": -1.67}, "methods_on_its_sign": "they agree"}], "taking_off_an_atom": {"about": "The energy to take one atom of the surface into the gas, alone or with ligands from within 5 Å. PET-MAD-S ranked up to 12 unlike atoms that have enough within that reach, mostly with only their own and the nearest others, and DFT relaxed what the easiest of those left behind. That had no further search, so each value is an upper bound on its reaction's energy in this cell. A lone atom was taken from a modified site. Bonds and moves are net changes, since a like atom can drop into the hole. Only these products were tried.", "from_this_surface": [{"leaves_as": "SiBr(g)", "its_unpaired_electrons_in_r²SCAN+rVV10": 1, "energy_eV": {"r²SCAN+rVV10": 3.47, "RPBE": 2.75, "rev-vdW-DF2": 3.41, "HSE06": 3.2}, "methods_on_the_sign": "they agree", "bonds_cut": {"Si–Si": 2, "Si–Br": 1}, "net_bonds_gained_by_the_rest": {"Si–Si": 1}, "its_ligands": "It had none of its 1 ligand, and took 1 from other atoms.", "atoms_tried": 12, "largest_move_of_the_rest_Å": 0.73}, {"leaves_as": "SiBr₂(g)", "its_unpaired_electrons_in_r²SCAN+rVV10": 0, "energy_eV": {"r²SCAN+rVV10": 3.24, "RPBE": 2.19, "rev-vdW-DF2": 3.14, "HSE06": 2.84}, "methods_on_the_sign": "they agree", "bonds_cut": {"Si–Si": 2, "Si–Br": 2}, "net_bonds_gained_by_the_rest": {"Si–Si": 1}, "its_ligands": "It had none of its 2 ligands, and took 2 from other atoms.", "atoms_tried": 12, "largest_move_of_the_rest_Å": 0.72}, {"leaves_as": "SiBr₄(g)", "its_unpaired_electrons_in_r²SCAN+rVV10": 0, "energy_eV": {"r²SCAN+rVV10": 5.32, "RPBE": 4.26, "rev-vdW-DF2": 5.42, "HSE06": 4.93}, "methods_on_the_sign": "they agree", "bonds_cut": {"Si–Si": 3, "Si–Br": 3}, "net_bonds_gained_by_the_rest": {"Si–Si": 1}, "its_ligands": "It had 1 of its 4 ligands, and took 3 from other atoms.", "atoms_tried": 11, "largest_move_of_the_rest_Å": 0.53, "with_the_rest_in_its_lowest_known_form": {"about": "Another calculation reached a lower structure of the remaining atoms, by taking SiBr₂ off the surface with added Br (6 in the cell). Getting there from this one may take several hops, which weren't calculated.", "energy_eV": {"r²SCAN+rVV10": 4.38, "RPBE": 3.01, "rev-vdW-DF2": 4.74, "HSE06": 3.74}}}], "from_the_starting_surface": [{"leaves_as": "Si(g)", "its_unpaired_electrons_in_r²SCAN+rVV10": 2, "energy_eV": {"r²SCAN+rVV10": 5.23, "RPBE": 4.85, "rev-vdW-DF2": 5.2, "HSE06": 5.11}, "methods_on_the_sign": "they agree", "bonds_cut": {"Si–Si": 4}, "atoms_tried": 5, "largest_move_of_the_rest_Å": 0.53}]}, "the_modified_layer": {"about": "All in r²SCAN+rVV10, as means over each group. For the surface's own atoms, two numbers are the values before and after the modification. Bonds are judged by distance. A back bond joins two of the starting surface's atoms, other than H and terminal groups, and counts as broken once it's 25% longer or another atom has gone into it. ICOHP (more negative for a stronger covalent bond, and not a bond energy) and the bond order ICOBI come from our DFT code's own, still provisional projection, and compare only between bonds of the same elements. Bader's charges are left out where their basins are in doubt. Löwdin's depend on the projection, and show only trends.", "added_atoms": [{"atoms": "8 Br, bonded to 1 Si", "height_over_those_Å": 2.17, "Bader_charge_e": -0.67, "Löwdin_charge_e": -0.15, "Br–Si": {"length_Å": 2.253, "range_Å": [2.22, 2.33], "ICOHP_eV": -6.06, "ICOBI": 0.89}}], "lowest_and_highest_added_atom_over_the_starting_top_Å": [1.05, 2.45], "mean_distance_to_the_nearest_like_added_atom_Å": {"Br": 4.1}, "the_surface's_atoms": [{"atoms": "8 Si, bonded to 1 Br of the added atoms", "rise_Å": 0.05, "Bader_charge_e": [0.05, 0.56], "change_of_Löwdin_charge_e": 0.28, "back_bonds_an_atom": {"before": 3.8, "kept": 2.9, "broken": 0.9, "new": {"Si": 0.2}}, "kept_back_bonds": {"to": "Si", "length_Å": [2.399, 2.393], "ICOHP_eV": [-4.93, -5.1], "ICOBI": [0.875, 0.859]}}], "broken_back_bonds_in_the_cell": 7}, "levels_eV": {"about": "The edges are the highest filled and lowest empty levels on the mesh, from the vacuum over the top face. The whole slab's are often states of its untreated back, so the upper half's take only levels with a third or more of their weight above about the starting slab's middle, and can jump by 1 eV or more as a level crosses that share. They are a thin slab's, which may be surface states, and aren't the bulk's ionisation energy or electron affinity.", "edges": {"r²SCAN+rVV10": {"before": {"whole_slab": [-5.07, -4.35], "upper_half": [-5.07, -4.35]}, "after": {"whole_slab": [-5.63, -4.44], "upper_half": [-5.63, -4.44]}}, "HSE06": {"before": {"whole_slab": [-5.21, -4.15], "upper_half": [-5.21, -4.15]}, "after": {"whole_slab": [-5.9, -4.3], "upper_half": [-5.9, -4.3]}}}, "rise_of_the_vacuum_level_over_the_held_atoms'_potential": {"r²SCAN+rVV10": 0.46, "RPBE": 0.44, "rev-vdW-DF2": 0.46, "HSE06": 0.58}}, "other_structures": {"others_that_r²SCAN+rVV10_relaxed_to_within_0.01_to_0.2_eV_a_cell": 2, "some_with_other_sites_or_bonds (which needn't be the next lowest)": [{"r²SCAN+rVV10_energy_above_this_one_eV_a_cell": 2.72, "added_atoms": "8 Br bonded to 1 Si. Broken bonds of the surface's own: 2."}]}, "structure": {"about": "Relaxed in r²SCAN+rVV10, in Cartesian Å, and without its 60 deepest atoms.", "cell": [[13.315, 0.0, 0.0], [-6.657, 11.531, 0.0], [0.0, 0.0, 29.0]], "added": ["Br 11.11 0.01 14.18", "Br 6.79 7.66 13.99", "Br 2.12 3.82 12.85", "Br 2.40 7.75 12.83", "Br 5.84 2.07 12.83", "Br -1.08 9.56 12.83", "Br -4.58 11.40 12.81", "Br -1.80 5.54 12.78"], "others": ["Si 8.81 4.43 12.89", "Si 7.52 6.39 12.29", "Si 11.10 0.01 11.95", "Si 5.78 5.87 10.62", "Si 2.23 3.81 10.61", "Si 2.27 7.66 10.59", "Si -1.07 9.58 10.59", "Si 5.64 1.94 10.58", "Si -4.43 11.48 10.58", "Si 8.70 7.59 10.55", "Si 8.84 3.95 10.54", "Si 9.12 0.01 10.54", "Si -1.22 5.69 10.53", "Si 12.09 1.72 10.52", "Si 5.42 9.83 10.52", "Si 4.52 3.92 9.92", "Si 1.08 5.75 9.89", "Si 4.51 7.74 9.87", "Si -2.31 7.67 9.86", "Si 1.20 9.63 9.86", "Si -2.19 11.53 9.85", "Si 1.07 1.87 9.85", "Si 7.87 1.92 9.85", "Si 7.68 9.61 9.84", "Si 11.05 3.73 9.79", "Si 7.79 5.74 9.45", "Si 11.09 0.01 9.28"]}, "run_times": ["r²SCAN+rVV10 relaxation of the starting surface in our DFT code, with other functionals' single points (87 atoms): 509 s on 16 vCPUs (AMD EPYC).", "r²SCAN+rVV10 relaxations of a gas in our DFT code, with other functionals' single points, 8 runs (1 to 5 atoms): 29 to 625 s each on 8 vCPUs (AMD EPYC, Intel Xeon).", "r²SCAN+rVV10 relaxations with the treatment undone, in our DFT code (87 atoms): 248 s on 16 vCPUs (AMD EPYC 9755).", "r²SCAN+rVV10 relaxations of the surfaces that products leave behind, in our DFT code, with other functionals' single points, 2 runs (86 to 93 atoms): 1,273 to 7,163 s each on 16 vCPUs (AMD EPYC, Intel Xeon).", "HSE06 single points in our DFT code, from r²SCAN+rVV10's states, 2 runs (87 to 95 atoms): 68 to 122 s each on one H100.", "basin hopping on the learned potentials PET-MAD-XS and PET-MAD-S (1.6), 3 runs (95 atoms): 1,122 to 1,822 s each on 16 vCPUs (AMD EPYC, Intel Xeon).", "random changes to structures, with no calculation, 2 runs: 5 s each on 4 vCPUs (Intel Xeon).", "relaxations with a learned potential, and not DFT, 5 runs (95 atoms): 1 to 16 s each on one shared H100.", "r²SCAN+rVV10 relaxations of a coverage's candidates in our DFT code, with other functionals' single points, 2 runs (95 atoms): 1,062 to 5,700 s each on 16 vCPUs (Intel Xeon 6975P-C).", "a look for atoms to remove, on the learned potential PET-MAD-S (1.6): 57 s on 16 vCPUs (AMD EPYC 9755)."]}